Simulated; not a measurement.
{"formula": "Ba9Ge4O", "space_group": "I4/m", "property": "spin–orbit splittings at the band edges", "method": {"name": "r²SCAN with spin–orbit coupling", "program": "dft", "known_error": "In our tests on 11 semiconductors with no atom heavier than tellurium, r²SCAN's split-off energies were typically 5% under the measured ones (in Carrier and Wei, arXiv:cond-mat/0403409), while its gaps are usually too narrow, and its spin splittings have had only one test against measurement (Sakano et al., arXiv:1205.3005)."}, "notes": ["The bands, and so the gap, were made self-consistent with spin–orbit coupling, with no atom moved.", "The crystal has an inversion, which with time reversal keeps every level twofold, so no band's spins are split.", "Coordinates of k are in the reciprocal axes of the conventional cell."], "caution": "The crystal's structure or ground state is in some doubt; see the notes after the results.", "values": {"r²SCAN_gap_without_the_coupling_eV": 0.31, "r²SCAN_gap_with_the_coupling_eV": 0.32, "valence_top_at": "near k = (0.01, 0, 0.42)", "conduction_bottom_at": "Γ", "valence_spin_splitting_meV": 0, "valence_spin_splitting_coefficient_α_eV_Å": 0, "conduction_spin_splitting_meV": 0, "conduction_spin_splitting_coefficient_α_eV_Å": 0}, "structure": {"cell": {"a": 13.49, "c": 5.592}, "sites": [["Ba", "2a", 0, 0, 0], ["Ba", "8h", 0.1203, 0.3544, 0], ["Ba", "8h", 0.329, 0.6071, 0], ["Ge", "8h", 0.0993, 0.7558, 0], ["O", "2b", 0, 0, 0.5]], "relaxed_in": "r²SCAN", "starting_structure": "a calculated one, made by putting other elements into a structure from the Materials Project or the Crystallography Open Database and relaxing it with the learned potential PET-OMat"}, "ground_state": {"method": "r²SCAN", "program": "dft", "energy_above_hull_meV_per_atom": 31, "magnetic_order": "none"}, "notes_on_the_results": {"notes": ["Without the coupling, neither edge is a threefold level that lies clear of the other bands, so no split-off energy is given.", "The remaining notes are on the crystal's structure and ground state.", "In r²SCAN, a gap as narrow as this crystal's is often half the real one, or less."]}, "run_times": {"this_property": ["r²SCAN+SOC single point with band energies (14 atoms, 45 k-points, with a search for the band edges): 7.8 min on 16 vCPUs (AMD EPYC)."]}}